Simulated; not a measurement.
{"material": "amorphous Al₀.₆Er₀.₄O₁.₅ on GaN", "family": "amorphous insulators on GaN and silicon carbide", "design": {"channel": "GaN", "host": "Al", "guest": "Er", "share": 0.4, "nitrogen": 0}, "what": "one periodic stack of amorphous Al₀.₆Er₀.₄O₁.₅ and GaN(0001), with two interfaces", "formula": "Al29Er19Ga120H18N120O81", "method": "Quenched from the melt with the learned potential PET-MAD, and partly relaxed in r²SCAN (our DFT code) with the channel's inner planes held. The barriers use this stack's line-up, HSE06 edges for the channel, and dielectric-dependent PBE0 edges for the vibrating glass. The channel is two mirrored halves, whose backs are capped with hydrogen and face each other across a gap.", "check_against_measurements": {"summary": "Barriers for holes were compared with 18 photoemission values from three groups, mostly of simple oxides on GaN. A change of insulator within one group's values was 0.63 eV off, against 1.03 eV for predicting no change, but among the metal oxides alone it was hardly better than predicting no change. Barriers for electrons failed the same check (1.6 eV off, no better than no change), and oxynitrides, the interface's own dipole and the other properties are unchecked.", "properties": {"barrier for holes": {"bar": "missed, with an error in a change of 0.63 eV, where 0.5 was allowed and predicting no change gives 1.03", "least_change_taken_as_resolved": "0.65 eV"}}, "failed": {"barrier for electrons": "an error in a change of 1.63 eV, against a bar of 0.50 and 1.60 for predicting no change"}}, "known_limit": "Against 12 measured cases on GaN and SiC, ten of this method's conduction edges were within about 0.8 eV, as often high as low. MgO's was about 3 eV too low, and that of an oxide of Al and Ti 1.5 eV too high. So a change in the barrier for electrons between insulators was no better than predicting none. Where our DFT code holds a lanthanide's 4f shell in the core, it uses pslibrary's PAW files with an added f projector. That projector was set by agreement with VASP, so a repeat in VASP isn't wholly independent.", "caveats": ["The learned potential treated Er as Y. DFT has Er with its 4f shell in the core, so the edges leave out any 4f levels.", "By our own rule, a cell is partly crystallised if its cations' strongest Bragg peak is over half a perfect crystal's. Glassy ones have 0.15 to 0.4 of it, and some lie between.", "The hybrid's gaps of these glasses can miss those of real films by about 2 eV either way. Silica's is 9.9 eV against a measured 8.9 (Afanas'ev and Stesmans, 2000), and MgO's barriers on GaN are 2.3 eV for holes and 0.1 for electrons, against a measured 1.2 and 2.8 (Supardan and colleagues, 2019)."], "against_photoemission": "This very pair wasn't compared. In the check's Al₂O₃ on GaN, the insulator's conduction edge over the channel's valence edge is 0.13 eV above the median of 3 series of measurements (whose values span 0.8 eV), and the barrier for holes is within 0.1 eV of the median of 2 series of measurements (whose values span 0.8 eV). In the check's Al₀.₆₄Ti₀.₃₆O₁.₆₈ on GaN, the insulator's conduction edge over the channel's valence edge is 1.55 eV above one group's measured value, and the barrier for holes is 0.66 eV above one group's measured value. This design may miss by another amount.", "quench_ps": 13.8, "partly_crystallised": false, "strongest_bragg_peak_of_the_cations": 0.275, "barriers_ev": {"electrons": 1.823, "holes": 1.566}, "r2scan_gap_at_one_k_point_ev": 2.21, "largest_force_left_ev_angstrom": 0.07, "structure_from_learned_potential": {"lattice_angstrom": [[9.567, 5.524, 0.0], [-9.567, 5.524, 0.0], [0.0, 0.0, 46.348]], "sites_fractional": [["Ga", 0.9945, 0.4966, 0.6047], ["Ga", 0.1638, 0.8363, 0.6035], ["Ga", 0.9948, 0.0, 0.604], ["Ga", 0.1661, 0.3351, 0.6046], ["Ga", 0.3355, 0.6684, 0.6067], ["Ga", 0.3312, 0.1642, 0.6077], ["Ga", 0.5005, 0.5014, 0.6052], ["Ga", 0.6655, 0.8332, 0.6032], ["Ga", 0.4976, 0.9956, 0.605], ["Ga", 0.6592, 0.3241, 0.606], ["Ga", 0.8317, 0.6607, 0.6043], ["Ga", 0.8296, 0.1644, 0.6034], ["N", 0.1636, 0.6647, 0.5932], ["N", 0.3329, 0.0004, 0.5913], ["N", 0.1664, 0.1677, 0.5919], ["N", 0.3339, 0.5018, 0.5917], ["N", 0.498, 0.8303, 0.5906], ["N", 0.496, 0.3311, 0.5928], ["N", 0.6679, 0.6657, 0.5909], ["N", 0.8305, 0.9994, 0.5901], ["N", 0.6627, 0.163, 0.5908], ["N", 0.8284, 0.4931, 0.5916], ["N", 0.9937, 0.8303, 0.5907], ["N", 0.9983, 0.3342, 0.5909], ["Ga", 0.1668, 0.6663, 0.5498], ["Ga", 0.3339, 0.001, 0.5494], ["Ga", 0.1675, 0.1671, 0.5497], ["Ga", 0.3337, 0.5007, 0.5496], ["Ga", 0.4995, 0.833, 0.549], ["Ga", 0.499, 0.3326, 0.55], ["Ga", 0.6669, 0.6664, 0.549], ["Ga", 0.8331, 0.9999, 0.5485], ["Ga", 0.6659, 0.1662, 0.5491], ["Ga", 0.8325, 0.4988, 0.5492], ["Ga", 0.9988, 0.8329, 0.5489], ["Ga", 0.0001, 0.3336, 0.5489], ["N", 0.0, 0.5, 0.5355], ["N", 0.1667, 0.8333, 0.5355], ["N", 0.0, 0.0, 0.5355], ["N", 0.1667, 0.3333, 0.5355], ["N", 0.3333, 0.6667, 0.5355], ["N", 0.3333, 0.1667, 0.5355], ["N", 0.5, 0.5, 0.5355], ["N", 0.6667, 0.8333, 0.5355], ["N", 0.5, 0.0, 0.5355], ["N", 0.6667, 0.3333, 0.5355], ["N", 0.8333, 0.6667, 0.5355], ["N", 0.8333, 0.1667, 0.5355], ["Ga", 0.0, 0.5, 0.4933], ["Ga", 0.1667, 0.8333, 0.4933], ["Ga", 0.0, 0.0, 0.4933], ["Ga", 0.1667, 0.3333, 0.4933], ["Ga", 0.3333, 0.6667, 0.4933], ["Ga", 0.3333, 0.1667, 0.4933], ["Ga", 0.5, 0.5, 0.4933], ["Ga", 0.6667, 0.8333, 0.4933], ["Ga", 0.5, 0.0, 0.4933], ["Ga", 0.6667, 0.3333, 0.4933], ["Ga", 0.8333, 0.6667, 0.4933], ["Ga", 0.8333, 0.1667, 0.4933], ["N", 0.1667, 0.6667, 0.4795], ["N", 0.3333, 1.0, 0.4795], ["N", 0.1667, 0.1667, 0.4795], ["N", 0.3333, 0.5, 0.4795], ["N", 0.5, 0.8333, 0.4795], ["N", 0.5, 0.3333, 0.4795], ["N", 0.6667, 0.6667, 0.4795], ["N", 0.8333, 1.0, 0.4795], ["N", 0.6667, 0.1667, 0.4795], ["N", 0.8333, 0.5, 0.4795], ["N", 0.0, 0.8333, 0.4795], ["N", 1.0, 0.3333, 0.4795], ["Ga", 0.1667, 0.6667, 0.4373], ["Ga", 0.3333, 1.0, 0.4373], ["Ga", 0.1667, 0.1667, 0.4373], ["Ga", 0.3333, 0.5, 0.4373], ["Ga", 0.5, 0.8333, 0.4373], ["Ga", 0.5, 0.3333, 0.4373], ["Ga", 0.6667, 0.6667, 0.4373], ["Ga", 0.8333, 1.0, 0.4373], ["Ga", 0.6667, 0.1667, 0.4373], ["Ga", 0.8333, 0.5, 0.4373], ["Ga", 0.0, 0.8333, 0.4373], ["Ga", 1.0, 0.3333, 0.4373], ["N", 0.0, 0.5, 0.4234], ["N", 0.1667, 0.8333, 0.4234], ["N", 0.0, 0.0, 0.4234], ["N", 0.1667, 0.3333, 0.4234], ["N", 0.3333, 0.6667, 0.4234], ["N", 0.3333, 0.1667, 0.4234], ["N", 0.5, 0.5, 0.4234], ["N", 0.6667, 0.8333, 0.4234], ["N", 0.5, 0.0, 0.4234], ["N", 0.6667, 0.3333, 0.4234], ["N", 0.8333, 0.6667, 0.4234], ["N", 0.8333, 0.1667, 0.4234], ["Ga", 0.0, 0.5, 0.3812], ["Ga", 0.1667, 0.8333, 0.3812], ["Ga", 0.0, 0.0, 0.3812], ["Ga", 0.1667, 0.3333, 0.3812], ["Ga", 0.3333, 0.6667, 0.3812], ["Ga", 0.3333, 0.1667, 0.3812], ["Ga", 0.5, 0.5, 0.3812], ["Ga", 0.6667, 0.8333, 0.3812], ["Ga", 0.5, 0.0, 0.3812], ["Ga", 0.6667, 0.3333, 0.3812], ["Ga", 0.8333, 0.6667, 0.3812], ["Ga", 0.8333, 0.1667, 0.3812], ["N", 0.1667, 0.6667, 0.3674], ["N", 0.3333, 1.0, 0.3674], ["N", 0.1667, 0.1667, 0.3674], ["N", 0.3333, 0.5, 0.3674], ["N", 0.5, 0.8333, 0.3674], ["N", 0.5, 0.3333, 0.3674], ["N", 0.6667, 0.6667, 0.3674], ["N", 0.8333, 1.0, 0.3674], ["N", 0.6667, 0.1667, 0.3674], ["N", 0.8333, 0.5, 0.3674], ["N", 0.0, 0.8333, 0.3674], ["N", 1.0, 0.3333, 0.3674], ["H", 0.3333, 1.0, 0.3454], ["H", 0.1667, 0.1667, 0.3454], ["H", 0.3333, 0.5, 0.3454], ["H", 0.5, 0.8333, 0.3454], ["H", 0.6667, 0.6667, 0.3454], ["H", 0.6667, 0.1667, 0.3454], ["H", 0.8333, 0.5, 0.3454], ["H", 0.0, 0.8333, 0.3454], ["H", 1.0, 0.3333, 0.3454], ["Ga", 0.002, 0.5001, 0.0011], ["Ga", 0.1726, 0.8334, 0.0019], ["Ga", 0.0011, 0.9939, 0.9977], ["Ga", 0.1673, 0.332, 0.9977], ["Ga", 0.3301, 0.6631, 0.0004], ["Ga", 0.3367, 0.1678, 0.999], ["Ga", 0.4973, 0.4983, 0.0016], ["Ga", 0.6653, 0.8353, 0.9997], ["Ga", 0.5008, 0.0035, 0.0023], ["Ga", 0.6744, 0.3376, 0.9998], ["Ga", 0.8318, 0.6678, 0.0008], ["Ga", 0.8389, 0.1682, 0.0005], ["N", 0.1666, 0.6652, 0.0153], ["N", 0.334, 0.0039, 0.0151], ["N", 0.167, 0.1646, 0.012], ["N", 0.3309, 0.4963, 0.0141], ["N", 0.4981, 0.8326, 0.0136], ["N", 0.5028, 0.3329, 0.0132], ["N", 0.6655, 0.668, 0.0139], ["N", 0.8362, 0.9978, 0.013], ["N", 0.672, 0.1702, 0.0141], ["N", 0.8369, 0.5042, 0.0145], ["N", 0.0017, 0.8304, 0.0136], ["N", 0.0045, 0.3346, 0.0137], ["Ga", 0.1666, 0.6663, 0.0566], ["Ga", 0.3333, 0.001, 0.0566], ["Ga", 0.1667, 0.1665, 0.0549], ["Ga", 0.3322, 0.499, 0.056], ["Ga", 0.4996, 0.8327, 0.056], ["Ga", 0.5003, 0.3326, 0.0558], ["Ga", 0.6667, 0.6671, 0.0562], ["Ga", 0.8342, 0.9995, 0.0555], ["Ga", 0.668, 0.1678, 0.0561], ["Ga", 0.834, 0.5007, 0.0563], ["Ga", 0.0003, 0.8333, 0.0559], ["Ga", 0.0013, 0.3337, 0.0558], ["N", 0.0, 0.5, 0.0698], ["N", 0.1667, 0.8333, 0.0698], ["N", 0.0, 0.0, 0.0698], ["N", 0.1667, 0.3333, 0.0698], ["N", 0.3333, 0.6667, 0.0698], ["N", 0.3333, 0.1667, 0.0698], ["N", 0.5, 0.5, 0.0698], ["N", 0.6667, 0.8333, 0.0698], ["N", 0.5, 0.0, 0.0698], ["N", 0.6667, 0.3333, 0.0698], ["N", 0.8333, 0.6667, 0.0698], ["N", 0.8333, 0.1667, 0.0698], ["Ga", 0.0, 0.5, 0.1121], ["Ga", 0.1667, 0.8333, 0.1121], ["Ga", 0.0, 0.0, 0.1121], ["Ga", 0.1667, 0.3333, 0.1121], ["Ga", 0.3333, 0.6667, 0.1121], ["Ga", 0.3333, 0.1667, 0.1121], ["Ga", 0.5, 0.5, 0.1121], ["Ga", 0.6667, 0.8333, 0.1121], ["Ga", 0.5, 0.0, 0.1121], ["Ga", 0.6667, 0.3333, 0.1121], ["Ga", 0.8333, 0.6667, 0.1121], ["Ga", 0.8333, 0.1667, 0.1121], ["N", 0.1667, 0.6667, 0.1259], ["N", 0.3333, 1.0, 0.1259], ["N", 0.1667, 0.1667, 0.1259], ["N", 0.3333, 0.5, 0.1259], ["N", 0.5, 0.8333, 0.1259], ["N", 0.5, 0.3333, 0.1259], ["N", 0.6667, 0.6667, 0.1259], ["N", 0.8333, 1.0, 0.1259], ["N", 0.6667, 0.1667, 0.1259], ["N", 0.8333, 0.5, 0.1259], ["N", 0.0, 0.8333, 0.1259], ["N", 1.0, 0.3333, 0.1259], ["Ga", 0.1667, 0.6667, 0.1681], ["Ga", 0.3333, 1.0, 0.1681], ["Ga", 0.1667, 0.1667, 0.1681], ["Ga", 0.3333, 0.5, 0.1681], ["Ga", 0.5, 0.8333, 0.1681], ["Ga", 0.5, 0.3333, 0.1681], ["Ga", 0.6667, 0.6667, 0.1681], ["Ga", 0.8333, 1.0, 0.1681], ["Ga", 0.6667, 0.1667, 0.1681], ["Ga", 0.8333, 0.5, 0.1681], ["Ga", 0.0, 0.8333, 0.1681], ["Ga", 1.0, 0.3333, 0.1681], ["N", 0.0, 0.5, 0.1819], ["N", 0.1667, 0.8333, 0.1819], ["N", 0.0, 0.0, 0.1819], ["N", 0.1667, 0.3333, 0.1819], ["N", 0.3333, 0.6667, 0.1819], ["N", 0.3333, 0.1667, 0.1819], ["N", 0.5, 0.5, 0.1819], ["N", 0.6667, 0.8333, 0.1819], ["N", 0.5, 0.0, 0.1819], ["N", 0.6667, 0.3333, 0.1819], ["N", 0.8333, 0.6667, 0.1819], ["N", 0.8333, 0.1667, 0.1819], ["Ga", 0.0, 0.5, 0.2241], ["Ga", 0.1667, 0.8333, 0.2241], ["Ga", 0.0, 0.0, 0.2241], ["Ga", 0.1667, 0.3333, 0.2241], ["Ga", 0.3333, 0.6667, 0.2241], ["Ga", 0.3333, 0.1667, 0.2241], ["Ga", 0.5, 0.5, 0.2241], ["Ga", 0.6667, 0.8333, 0.2241], ["Ga", 0.5, 0.0, 0.2241], ["Ga", 0.6667, 0.3333, 0.2241], ["Ga", 0.8333, 0.6667, 0.2241], ["Ga", 0.8333, 0.1667, 0.2241], ["N", 0.1667, 0.6667, 0.238], ["N", 0.3333, 1.0, 0.238], ["N", 0.1667, 0.1667, 0.238], ["N", 0.3333, 0.5, 0.238], ["N", 0.5, 0.8333, 0.238], ["N", 0.5, 0.3333, 0.238], ["N", 0.6667, 0.6667, 0.238], ["N", 0.8333, 1.0, 0.238], ["N", 0.6667, 0.1667, 0.238], ["N", 0.8333, 0.5, 0.238], ["N", 0.0, 0.8333, 0.238], ["N", 1.0, 0.3333, 0.238], ["H", 0.3333, 1.0, 0.26], ["H", 0.1667, 0.1667, 0.26], ["H", 0.3333, 0.5, 0.26], ["H", 0.5, 0.8333, 0.26], ["H", 0.6667, 0.6667, 0.26], ["H", 0.6667, 0.1667, 0.26], ["H", 0.8333, 0.5, 0.26], ["H", 0.0, 0.8333, 0.26], ["H", 1.0, 0.3333, 0.26], ["O", 0.4734, 0.9358, 0.7566], ["O", 0.3602, 0.865, 0.691], ["Al", 0.4911, 0.8463, 0.6689], ["O", 0.8937, 0.8399, 0.9005], ["Al", 0.885, 0.4698, 0.8351], ["Al", 0.7592, 0.3343, 0.891], ["O", 0.9216, 0.1205, 0.8603], ["O", 0.378, 0.1118, 0.7184], ["O", 0.1736, 0.781, 0.8038], ["O", 0.8575, 0.1752, 0.6424], ["Al", 0.2111, 0.0899, 0.7206], ["Al", 0.8525, 0.9763, 0.8878], ["O", 0.1992, 0.246, 0.7222], ["Al", 0.3428, 0.998, 0.9451], ["Er", 0.7287, 0.0515, 0.7477], ["O", 0.3558, 0.3129, 0.903], ["Al", 0.0455, 0.3233, 0.8669], ["Er", 0.1601, 0.1522, 0.9287], ["O", 0.3259, 0.6597, 0.8037], ["Al", 0.863, 0.5396, 0.9439], ["Er", 0.0759, 0.829, 0.838], ["Er", 0.1625, 0.7073, 0.672], ["Er", 0.3421, 0.5017, 0.6744], ["O", 0.421, 0.0052, 0.9104], ["O", 0.499, 0.5102, 0.9614], ["Er", 0.391, 0.4133, 0.7496], ["O", 0.1263, 0.9921, 0.7519], ["O", 0.9628, 0.4754, 0.6492], ["O", 0.1755, 0.0193, 0.8679], ["Al", 0.6844, 0.3633, 0.7339], ["Al", 0.7917, 0.4625, 0.6623], ["O", 0.0216, 0.9662, 0.9592], ["O", 0.5817, 0.2897, 0.8855], ["Er", 0.3056, 0.5016, 0.9282], ["O", 0.1594, 0.3708, 0.6436], ["O", 0.8816, 0.36, 0.8629], ["O", 0.9949, 0.4707, 0.8055], ["Al", 0.4555, 0.3236, 0.8712], ["Er", 0.5431, 0.3607, 0.9318], ["O", 0.8941, 0.0231, 0.7212], ["O", 0.4988, 0.7185, 0.6923], ["Al", 0.2712, 0.9586, 0.8894], ["O", 0.165, 0.3174, 0.9573], ["Al", 0.6804, 0.6768, 0.6568], ["O", 0.8069, 0.6675, 0.9588], ["O", 0.9525, 0.2696, 0.7487], ["O", 0.2945, 0.2673, 0.7851], ["O", 0.1574, 0.5114, 0.8553], ["O", 0.3831, 0.0807, 0.7845], ["O", 0.4193, 0.6887, 0.8675], ["O", 0.7345, 0.3737, 0.8128], ["O", 0.7889, 0.2289, 0.9139], ["O", 0.7665, 0.1593, 0.7903], ["O", 0.3118, 0.1366, 0.6473], ["Er", 0.5294, 0.1213, 0.6808], ["Er", 0.7371, 0.6407, 0.8769], ["Al", 0.1541, 0.617, 0.7929], ["O", 0.9805, 0.2722, 0.6925], ["Er", 0.353, 0.7373, 0.7298], ["O", 0.7076, 0.3861, 0.9612], ["Er", 0.9989, 0.4725, 0.7245], ["O", 0.1048, 0.9771, 0.6936], ["Al", 0.5833, 0.8385, 0.8649], ["O", 0.1392, 0.8467, 0.6426], ["O", 0.8454, 0.1658, 0.9615], ["O", 0.229, 0.6441, 0.9121], ["O", 0.6404, 0.9992, 0.6901], ["O", 0.3467, 0.6902, 0.6465], ["Al", 0.1451, 0.9988, 0.657], ["O", 0.5252, 0.547, 0.7935], ["O", 0.7007, 0.8802, 0.7822], ["Al", 0.9452, 0.2427, 0.9294], ["O", 0.9418, 0.0874, 0.9174], ["O", 0.727, 0.6913, 0.7449], ["O", 0.0902, 0.3488, 0.9053], ["O", 0.5737, 0.9397, 0.8361], ["Al", 0.9971, 0.842, 0.9315], ["O", 0.5001, 0.0252, 0.9633], ["Er", 0.5266, 0.3494, 0.8052], ["O", 0.5331, 0.4853, 0.8524], ["Er", 0.7882, 0.0184, 0.8211], ["O", 0.1608, 0.6069, 0.7553], ["O", 0.6781, 0.8286, 0.6432], ["O", 0.2352, 0.8158, 0.8659], ["Er", 0.4113, 0.8929, 0.8038], ["O", 0.6585, 0.3102, 0.6458], ["O", 0.5437, 0.3416, 0.7553], ["Al", 0.8384, 0.3415, 0.7863], ["O", 0.5175, 0.5377, 0.6445], ["O", 0.8946, 0.6254, 0.8465], ["O", 0.2271, 0.8358, 0.9637], ["O", 0.2858, 0.6259, 0.9622], ["O", 0.9979, 0.0033, 0.6436], ["O", 0.1824, 0.2983, 0.8476], ["Al", 0.4628, 0.0959, 0.7497], ["O", 0.9998, 0.5147, 0.9609], ["Al", 0.6214, 0.7026, 0.7732], ["Er", 0.8291, 0.0057, 0.6741], ["Er", 0.3533, 0.5181, 0.8337], ["O", 0.3811, 0.2199, 0.8402], ["O", 0.5059, 0.9827, 0.6438], ["O", 0.6304, 0.1802, 0.732], ["Er", 0.9369, 0.8098, 0.7234], ["O", 0.7971, 0.615, 0.645], ["O", 0.2015, 0.5582, 0.6988], ["O", 0.8314, 0.4331, 0.7559], ["O", 0.1077, 0.0241, 0.814], ["Al", 0.9942, 0.3281, 0.6573], ["O", 0.4866, 0.4848, 0.7064], ["O", 0.1812, 0.9623, 0.9209], ["Er", 0.6514, 0.0197, 0.935], ["O", 0.6709, 0.926, 0.8959], ["O", 0.7536, 0.7501, 0.6907], ["O", 0.3538, 0.164, 0.9576], ["Al", 0.157, 0.6688, 0.9447], ["O", 0.6529, 0.823, 0.9591], ["O", 0.0133, 0.6744, 0.7062], ["O", 0.0162, 0.6944, 0.9292], ["O", 0.4865, 0.659, 0.7465], ["O", 0.7822, 0.4878, 0.9091], ["O", 0.5943, 0.5956, 0.9132], ["Al", 0.0217, 0.2047, 0.7235], ["Al", 0.6487, 0.6697, 0.9475], ["Al", 0.2485, 0.6663, 0.8753], ["O", 0.7548, 0.4135, 0.6986], ["Al", 0.2188, 0.0841, 0.7833], ["O", 0.7381, 0.8304, 0.8537], ["Al", 0.6005, 0.6643, 0.7152], ["Al", 0.1974, 0.1489, 0.8424]]}, "structure_after_r2scan": {"lattice_angstrom": [[9.567, 5.524, 0.0], [-9.567, 5.524, 0.0], [0.0, 0.0, 46.348]], "sites_fractional": [["Ga", 0.9954, 0.4973, 0.6051], ["Ga", 0.1646, 0.8362, 0.6042], ["Ga", 0.9952, 0.0011, 0.6048], ["Ga", 0.1677, 0.3366, 0.6049], ["Ga", 0.3362, 0.6703, 0.6074], ["Ga", 0.3309, 0.1648, 0.6079], ["Ga", 0.5012, 0.5029, 0.6054], ["Ga", 0.6672, 0.8344, 0.6036], ["Ga", 0.4977, 0.9971, 0.6061], ["Ga", 0.6601, 0.3253, 0.6059], ["Ga", 0.8326, 0.6612, 0.6045], ["Ga", 0.8305, 0.1651, 0.6037], ["N", 0.1643, 0.6652, 0.5933], ["N", 0.3333, 0.0007, 0.5915], ["N", 0.1663, 0.1685, 0.592], ["N", 0.3348, 0.5037, 0.5919], ["N", 0.4994, 0.8324, 0.5913], ["N", 0.4966, 0.3323, 0.5929], ["N", 0.6692, 0.6667, 0.591], ["N", 0.8318, 0.0007, 0.5902], ["N", 0.6632, 0.1633, 0.5912], ["N", 0.8297, 0.4941, 0.5917], ["N", 0.9948, 0.8315, 0.5912], ["N", 0.9993, 0.3351, 0.5911], ["Ga", 0.1668, 0.6664, 0.55], ["Ga", 0.3341, 0.001, 0.5497], ["Ga", 0.1674, 0.1672, 0.5498], ["Ga", 0.3338, 0.501, 0.5497], ["Ga", 0.4996, 0.8334, 0.5495], ["Ga", 0.4989, 0.3327, 0.5501], ["Ga", 0.6671, 0.6666, 0.5491], ["Ga", 0.8334, 0.0001, 0.5487], ["Ga", 0.6658, 0.1659, 0.5494], ["Ga", 0.8327, 0.4989, 0.5493], ["Ga", 0.9989, 0.8332, 0.5492], ["Ga", 0.0002, 0.3337, 0.5491], ["N", 0.0, 0.5, 0.5355], ["N", 0.1667, 0.8333, 0.5355], ["N", 0.0, 0.0, 0.5355], ["N", 0.1667, 0.3333, 0.5355], ["N", 0.3333, 0.6667, 0.5355], ["N", 0.3333, 0.1667, 0.5355], ["N", 0.5, 0.5, 0.5355], ["N", 0.6667, 0.8333, 0.5355], ["N", 0.5, 0.0, 0.5355], ["N", 0.6667, 0.3333, 0.5355], ["N", 0.8333, 0.6667, 0.5355], ["N", 0.8333, 0.1667, 0.5355], ["Ga", 0.0, 0.5, 0.4933], ["Ga", 0.1667, 0.8333, 0.4933], ["Ga", 0.0, 0.0, 0.4933], ["Ga", 0.1667, 0.3333, 0.4933], ["Ga", 0.3333, 0.6667, 0.4933], ["Ga", 0.3333, 0.1667, 0.4933], ["Ga", 0.5, 0.5, 0.4933], ["Ga", 0.6667, 0.8333, 0.4933], ["Ga", 0.5, 0.0, 0.4933], ["Ga", 0.6667, 0.3333, 0.4933], ["Ga", 0.8333, 0.6667, 0.4933], ["Ga", 0.8333, 0.1667, 0.4933], ["N", 0.1667, 0.6667, 0.4795], ["N", 0.3333, 1.0, 0.4795], ["N", 0.1667, 0.1667, 0.4795], ["N", 0.3333, 0.5, 0.4795], ["N", 0.5, 0.8333, 0.4795], ["N", 0.5, 0.3333, 0.4795], ["N", 0.6667, 0.6667, 0.4795], ["N", 0.8333, 1.0, 0.4795], ["N", 0.6667, 0.1667, 0.4795], ["N", 0.8333, 0.5, 0.4795], ["N", 0.0, 0.8333, 0.4795], ["N", 1.0, 0.3333, 0.4795], ["Ga", 0.1667, 0.6667, 0.4373], ["Ga", 0.3333, 1.0, 0.4373], ["Ga", 0.1667, 0.1667, 0.4373], ["Ga", 0.3333, 0.5, 0.4373], ["Ga", 0.5, 0.8333, 0.4373], ["Ga", 0.5, 0.3333, 0.4373], ["Ga", 0.6667, 0.6667, 0.4373], ["Ga", 0.8333, 1.0, 0.4373], ["Ga", 0.6667, 0.1667, 0.4373], ["Ga", 0.8333, 0.5, 0.4373], ["Ga", 0.0, 0.8333, 0.4373], ["Ga", 1.0, 0.3333, 0.4373], ["N", 0.0, 0.5, 0.4234], ["N", 0.1667, 0.8333, 0.4234], ["N", 0.0, 0.0, 0.4234], ["N", 0.1667, 0.3333, 0.4234], ["N", 0.3333, 0.6667, 0.4234], ["N", 0.3333, 0.1667, 0.4234], ["N", 0.5, 0.5, 0.4234], ["N", 0.6667, 0.8333, 0.4234], ["N", 0.5, 0.0, 0.4234], ["N", 0.6667, 0.3333, 0.4234], ["N", 0.8333, 0.6667, 0.4234], ["N", 0.8333, 0.1667, 0.4234], ["Ga", 0.0, 0.5, 0.3812], ["Ga", 0.1667, 0.8333, 0.3812], ["Ga", 0.0, 0.0, 0.3812], ["Ga", 0.1667, 0.3333, 0.3812], ["Ga", 0.3333, 0.6667, 0.3812], ["Ga", 0.3333, 0.1667, 0.3812], ["Ga", 0.5, 0.5, 0.3812], ["Ga", 0.6667, 0.8333, 0.3812], ["Ga", 0.5, 0.0, 0.3812], ["Ga", 0.6667, 0.3333, 0.3812], ["Ga", 0.8333, 0.6667, 0.3812], ["Ga", 0.8333, 0.1667, 0.3812], ["N", 0.1667, 0.6667, 0.3674], ["N", 0.3333, 1.0, 0.3674], ["N", 0.1667, 0.1667, 0.3674], ["N", 0.3333, 0.5, 0.3674], ["N", 0.5, 0.8333, 0.3674], ["N", 0.5, 0.3333, 0.3674], ["N", 0.6667, 0.6667, 0.3674], ["N", 0.8333, 1.0, 0.3674], ["N", 0.6667, 0.1667, 0.3674], ["N", 0.8333, 0.5, 0.3674], ["N", 0.0, 0.8333, 0.3674], ["N", 1.0, 0.3333, 0.3674], ["H", 0.3333, 1.0, 0.3454], ["H", 0.1667, 0.1667, 0.3454], ["H", 0.3333, 0.5, 0.3454], ["H", 0.5, 0.8333, 0.3454], ["H", 0.6667, 0.6667, 0.3454], ["H", 0.6667, 0.1667, 0.3454], ["H", 0.8333, 0.5, 0.3454], ["H", 0.0, 0.8333, 0.3454], ["H", 1.0, 0.3333, 0.3454], ["Ga", 0.001, 0.5006, 0.0011], ["Ga", 0.1726, 0.8337, 0.0018], ["Ga", 0.0013, 0.9942, 0.9975], ["Ga", 0.1681, 0.3321, 0.9981], ["Ga", 0.3289, 0.6627, 0.0003], ["Ga", 0.3366, 0.1684, 0.9986], ["Ga", 0.497, 0.4992, 0.0012], ["Ga", 0.6648, 0.8359, 0.9995], ["Ga", 0.5005, 0.0037, 0.0022], ["Ga", 0.6731, 0.3382, 0.9992], ["Ga", 0.8311, 0.6679, 0.0007], ["Ga", 0.8379, 0.1683, 0.9994], ["N", 0.1661, 0.6656, 0.0154], ["N", 0.3339, 0.0044, 0.015], ["N", 0.1669, 0.1642, 0.0122], ["N", 0.3312, 0.497, 0.0143], ["N", 0.4975, 0.8326, 0.0136], ["N", 0.5023, 0.3338, 0.0131], ["N", 0.6652, 0.6687, 0.0138], ["N", 0.8362, 0.9987, 0.0127], ["N", 0.6722, 0.1712, 0.0138], ["N", 0.8357, 0.5041, 0.0145], ["N", 0.0015, 0.8305, 0.0135], ["N", 0.0037, 0.3344, 0.0132], ["Ga", 0.1665, 0.6664, 0.0566], ["Ga", 0.3333, 0.0012, 0.0565], ["Ga", 0.1667, 0.1663, 0.0549], ["Ga", 0.3323, 0.4991, 0.056], ["Ga", 0.4995, 0.8327, 0.0558], ["Ga", 0.5002, 0.3328, 0.0555], ["Ga", 0.6665, 0.6672, 0.056], ["Ga", 0.8342, 0.9998, 0.0552], ["Ga", 0.6682, 0.1681, 0.0558], ["Ga", 0.8337, 0.5007, 0.0562], ["Ga", 0.0002, 0.8332, 0.0557], ["Ga", 0.001, 0.3334, 0.0555], ["N", 0.0, 0.5, 0.0698], ["N", 0.1667, 0.8333, 0.0698], ["N", 0.0, 0.0, 0.0698], ["N", 0.1667, 0.3333, 0.0698], ["N", 0.3333, 0.6667, 0.0698], ["N", 0.3333, 0.1667, 0.0698], ["N", 0.5, 0.5, 0.0698], ["N", 0.6667, 0.8333, 0.0698], ["N", 0.5, 0.0, 0.0698], ["N", 0.6667, 0.3333, 0.0698], ["N", 0.8333, 0.6667, 0.0698], ["N", 0.8333, 0.1667, 0.0698], ["Ga", 0.0, 0.5, 0.1121], ["Ga", 0.1667, 0.8333, 0.1121], ["Ga", 0.0, 0.0, 0.1121], ["Ga", 0.1667, 0.3333, 0.1121], ["Ga", 0.3333, 0.6667, 0.1121], ["Ga", 0.3333, 0.1667, 0.1121], ["Ga", 0.5, 0.5, 0.1121], ["Ga", 0.6667, 0.8333, 0.1121], ["Ga", 0.5, 0.0, 0.1121], ["Ga", 0.6667, 0.3333, 0.1121], ["Ga", 0.8333, 0.6667, 0.1121], ["Ga", 0.8333, 0.1667, 0.1121], ["N", 0.1667, 0.6667, 0.1259], ["N", 0.3333, 1.0, 0.1259], ["N", 0.1667, 0.1667, 0.1259], ["N", 0.3333, 0.5, 0.1259], ["N", 0.5, 0.8333, 0.1259], ["N", 0.5, 0.3333, 0.1259], ["N", 0.6667, 0.6667, 0.1259], ["N", 0.8333, 1.0, 0.1259], ["N", 0.6667, 0.1667, 0.1259], ["N", 0.8333, 0.5, 0.1259], ["N", 0.0, 0.8333, 0.1259], ["N", 1.0, 0.3333, 0.1259], ["Ga", 0.1667, 0.6667, 0.1681], ["Ga", 0.3333, 1.0, 0.1681], ["Ga", 0.1667, 0.1667, 0.1681], ["Ga", 0.3333, 0.5, 0.1681], ["Ga", 0.5, 0.8333, 0.1681], ["Ga", 0.5, 0.3333, 0.1681], ["Ga", 0.6667, 0.6667, 0.1681], ["Ga", 0.8333, 1.0, 0.1681], ["Ga", 0.6667, 0.1667, 0.1681], ["Ga", 0.8333, 0.5, 0.1681], ["Ga", 0.0, 0.8333, 0.1681], ["Ga", 1.0, 0.3333, 0.1681], ["N", 0.0, 0.5, 0.1819], ["N", 0.1667, 0.8333, 0.1819], ["N", 0.0, 0.0, 0.1819], ["N", 0.1667, 0.3333, 0.1819], ["N", 0.3333, 0.6667, 0.1819], ["N", 0.3333, 0.1667, 0.1819], ["N", 0.5, 0.5, 0.1819], ["N", 0.6667, 0.8333, 0.1819], ["N", 0.5, 0.0, 0.1819], ["N", 0.6667, 0.3333, 0.1819], ["N", 0.8333, 0.6667, 0.1819], ["N", 0.8333, 0.1667, 0.1819], ["Ga", 0.0, 0.5, 0.2241], ["Ga", 0.1667, 0.8333, 0.2241], ["Ga", 0.0, 0.0, 0.2241], ["Ga", 0.1667, 0.3333, 0.2241], ["Ga", 0.3333, 0.6667, 0.2241], ["Ga", 0.3333, 0.1667, 0.2241], ["Ga", 0.5, 0.5, 0.2241], ["Ga", 0.6667, 0.8333, 0.2241], ["Ga", 0.5, 0.0, 0.2241], ["Ga", 0.6667, 0.3333, 0.2241], ["Ga", 0.8333, 0.6667, 0.2241], ["Ga", 0.8333, 0.1667, 0.2241], ["N", 0.1667, 0.6667, 0.238], ["N", 0.3333, 1.0, 0.238], ["N", 0.1667, 0.1667, 0.238], ["N", 0.3333, 0.5, 0.238], ["N", 0.5, 0.8333, 0.238], ["N", 0.5, 0.3333, 0.238], ["N", 0.6667, 0.6667, 0.238], ["N", 0.8333, 1.0, 0.238], ["N", 0.6667, 0.1667, 0.238], ["N", 0.8333, 0.5, 0.238], ["N", 0.0, 0.8333, 0.238], ["N", 1.0, 0.3333, 0.238], ["H", 0.3333, 1.0, 0.26], ["H", 0.1667, 0.1667, 0.26], ["H", 0.3333, 0.5, 0.26], ["H", 0.5, 0.8333, 0.26], ["H", 0.6667, 0.6667, 0.26], ["H", 0.6667, 0.1667, 0.26], ["H", 0.8333, 0.5, 0.26], ["H", 0.0, 0.8333, 0.26], ["H", 1.0, 0.3333, 0.26], ["O", 0.474, 0.9228, 0.7562], ["O", 0.3524, 0.8566, 0.6933], ["Al", 0.4862, 0.8528, 0.6707], ["O", 0.8928, 0.839, 0.8998], ["Al", 0.883, 0.4742, 0.8352], ["Al", 0.7516, 0.3317, 0.8906], ["O", 0.9165, 0.1207, 0.8599], ["O", 0.3868, 0.1129, 0.7179], ["O", 0.1796, 0.7829, 0.8042], ["O", 0.8599, 0.1755, 0.6427], ["Al", 0.2166, 0.085, 0.7199], ["Al", 0.8494, 0.9738, 0.8871], ["O", 0.2022, 0.2395, 0.7217], ["Al", 0.3427, 0.9996, 0.9449], ["Er", 0.7385, 0.0543, 0.7492], ["O", 0.3518, 0.3182, 0.9035], ["Al", 0.0444, 0.3222, 0.8666], ["Er", 0.1609, 0.1546, 0.9291], ["O", 0.3256, 0.6572, 0.8039], ["Al", 0.8606, 0.5419, 0.9434], ["Er", 0.0816, 0.8308, 0.8377], ["Er", 0.1602, 0.7063, 0.6737], ["Er", 0.3464, 0.5115, 0.674], ["O", 0.4199, 0.9986, 0.9107], ["O", 0.4974, 0.5136, 0.9611], ["Er", 0.3929, 0.4091, 0.7481], ["O", 0.1305, 0.9857, 0.751], ["O", 0.9641, 0.4749, 0.6496], ["O", 0.1845, 0.0217, 0.8666], ["Al", 0.6857, 0.3586, 0.7347], ["Al", 0.7948, 0.4626, 0.6629], ["O", 0.024, 0.9686, 0.9589], ["O", 0.5739, 0.2908, 0.8863], ["Er", 0.2954, 0.4953, 0.9289], ["O", 0.1639, 0.3755, 0.6439], ["O", 0.8771, 0.3627, 0.8629], ["O", 0.9937, 0.4745, 0.8059], ["Al", 0.4527, 0.3305, 0.8711], ["Er", 0.544, 0.3711, 0.9309], ["O", 0.8945, 0.0189, 0.7203], ["O", 0.5011, 0.7245, 0.693], ["Al", 0.273, 0.9584, 0.8891], ["O", 0.1739, 0.317, 0.9581], ["Al", 0.6832, 0.6782, 0.6568], ["O", 0.8051, 0.6685, 0.9591], ["O", 0.9572, 0.2644, 0.7481], ["O", 0.3018, 0.2623, 0.783], ["O", 0.157, 0.5084, 0.8557], ["O", 0.3864, 0.0719, 0.7832], ["O", 0.4169, 0.6866, 0.8671], ["O", 0.7324, 0.3775, 0.8126], ["O", 0.7762, 0.2188, 0.9124], ["O", 0.7729, 0.1621, 0.7909], ["O", 0.309, 0.1376, 0.6471], ["Er", 0.5502, 0.1404, 0.681], ["Er", 0.7384, 0.6443, 0.8761], ["Al", 0.1546, 0.6172, 0.7931], ["O", 0.9832, 0.2701, 0.6924], ["Er", 0.3522, 0.729, 0.7302], ["O", 0.7027, 0.388, 0.9608], ["Er", 0.0043, 0.468, 0.7255], ["O", 0.1082, 0.9679, 0.6937], ["Al", 0.5803, 0.8368, 0.8649], ["O", 0.1407, 0.8436, 0.6432], ["O", 0.8391, 0.1627, 0.9603], ["O", 0.2271, 0.6408, 0.9123], ["O", 0.6422, 0.0058, 0.6899], ["O", 0.347, 0.6945, 0.6473], ["Al", 0.1456, 0.9963, 0.6571], ["O", 0.5236, 0.5483, 0.7945], ["O", 0.6968, 0.8812, 0.7828], ["Al", 0.9323, 0.2329, 0.9272], ["O", 0.9428, 0.0847, 0.9165], ["O", 0.73, 0.7003, 0.745], ["O", 0.0828, 0.3465, 0.9057], ["O", 0.571, 0.939, 0.8363], ["Al", 0.9989, 0.8459, 0.9305], ["O", 0.4982, 0.0237, 0.9634], ["Er", 0.527, 0.356, 0.8039], ["O", 0.5335, 0.4948, 0.8536], ["Er", 0.7814, 0.0176, 0.8217], ["O", 0.1608, 0.6055, 0.7555], ["O", 0.6876, 0.8323, 0.6432], ["O", 0.2307, 0.8114, 0.8665], ["Er", 0.4136, 0.8866, 0.8029], ["O", 0.6618, 0.312, 0.6456], ["O", 0.5549, 0.3607, 0.7551], ["Al", 0.837, 0.3434, 0.7871], ["O", 0.5184, 0.543, 0.6445], ["O", 0.8963, 0.6321, 0.8463], ["O", 0.225, 0.8368, 0.9634], ["O", 0.2802, 0.622, 0.9625], ["O", 0.9983, 0.0032, 0.6444], ["O", 0.1817, 0.2971, 0.8473], ["Al", 0.4603, 0.0761, 0.7487], ["O", 0.9965, 0.519, 0.9613], ["Al", 0.6192, 0.7023, 0.7734], ["Er", 0.8272, 0.0066, 0.674], ["Er", 0.3528, 0.518, 0.8341], ["O", 0.3856, 0.2323, 0.8392], ["O", 0.5031, 0.989, 0.6453], ["O", 0.6335, 0.176, 0.7352], ["Er", 0.9357, 0.8077, 0.7224], ["O", 0.7976, 0.6135, 0.6453], ["O", 0.2011, 0.5564, 0.6991], ["O", 0.8368, 0.4309, 0.7555], ["O", 0.1156, 0.0228, 0.8133], ["Al", 0.9977, 0.3289, 0.6575], ["O", 0.4847, 0.4877, 0.7052], ["O", 0.1829, 0.9672, 0.9202], ["Er", 0.6425, 0.0152, 0.9343], ["O", 0.6671, 0.9212, 0.8963], ["O", 0.7542, 0.7485, 0.6908], ["O", 0.3539, 0.1657, 0.9574], ["Al", 0.1547, 0.6693, 0.9444], ["O", 0.6502, 0.8245, 0.9589], ["O", 0.9985, 0.6587, 0.7054], ["O", 0.0149, 0.6966, 0.9287], ["O", 0.483, 0.6505, 0.7466], ["O", 0.7806, 0.4867, 0.9088], ["O", 0.6016, 0.5947, 0.9131], ["Al", 0.0253, 0.1996, 0.7227], ["Al", 0.6484, 0.6723, 0.947], ["Al", 0.2463, 0.6634, 0.8754], ["O", 0.7396, 0.3904, 0.6979], ["Al", 0.2241, 0.079, 0.7824], ["O", 0.7376, 0.8327, 0.8539], ["Al", 0.6014, 0.6656, 0.7154], ["Al", 0.2015, 0.1503, 0.8413]]}, "definitions": "The barrier for holes is the channel's valence edge less the insulator's, and that for electrons is the insulator's conduction edge less the channel's. By our own rule, the glass's valence edge passes over one filled level for every 20 anions, which in oxides usually puts it 0.2 to 0.7 eV under the highest, and with nitrogen can put it further. Its conduction edge passes over up to as many empty levels that are spread over fewer than ten atoms.", "run_times": ["r²SCAN and HSE06 on the channel's crystal in our DFT code (4 atoms): 11 s on 16 vCPUs (Intel Xeon).", "melt, quench and vibrations of the glass with PET-MAD, 6 runs (110 atoms): 2,093 to 2,158 s each on 4 vCPUs (AMD EPYC).", "r²SCAN relaxation of the glass in our DFT code, 6 runs (110 atoms): 193 to 524 s each on 16 vCPUs (AMD EPYC, Intel Xeon).", "levels of the glass in our DFT code, once with HSE06 and twice with dielectric-dependent PBE0, 6 runs (110 atoms): 209 to 415 s each on 16 vCPUs (AMD EPYC, Intel Xeon).", "melt and quench of the insulator on the channel with PET-MAD, 10 runs (297 atoms): 701 to 1,843 s each on 16 vCPUs (AMD EPYC, Intel Xeon).", "r²SCAN relaxation of the stack in our DFT code, 10 runs (387 atoms): 411 to 1,306 s each on 16 vCPUs (Intel Xeon)."]}